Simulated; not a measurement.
{"formula": "Ca2LaY", "space_group": "P4mm", "property": "electric field gradients and quadrupole couplings", "method": {"name": "r²SCAN", "program": "dft", "known_error": "In our tests on 74 crystals, none a known magnet or with a U, 83 quadrupole couplings lay typically 10% from the measured ones, but small ones can be far off, and in four salts with nearly degenerate d orbitals Fe's Mössbauer splittings were mostly 1.6 to 3 times too large."}, "notes": ["The gradients are for atoms at rest. Vzz is the tensor's principal value of largest size. A coupling is the size of eQVzz/h, for the isotope's tabulated quadrupole moment Q (Stone, IAEA, INDC(NDS)-0833, 2021). A site's number counts its element's sites in the structure's order.", "The gradients are those of the magnetic state, whose order, uneven filling of the orbitals or slight distortion can give a site a gradient or an asymmetry that the structure's symmetry forbids. Where it makes a site's atoms differ, the largest is given. An NQR line leaves out the hyperfine field of that order, which would split it.", "The remaining notes are on the crystal's structure and ground state.", "r²SCAN can give a metal moments that are too large, or that the real one lacks, and can choose the wrong order."], "caution": "Some of these results are doubtful; see the notes after them.", "structure": {"cell": {"a": 3.765, "c": 11.112}, "sites": [["Ca", "1a", 0, 0, 0], ["Ca", "1b", 0.5, 0.5, 0.27], ["La", "1a", 0, 0, 0.5296], ["Y", "1b", 0.5, 0.5, 0.752]], "relaxed_in": "r²SCAN", "starting_structure": "a calculated one from the Alexandria database"}, "values": {"sites": {"Ca1": {"Vzz_1e21_V_per_m2": -0.19, "asymmetry": 0.0, "isotope": "43Ca", "quadrupole_coupling_size_MHz": 0.183, "highest_NQR_line_MHz": 0.039}, "Ca2": {"Vzz_1e21_V_per_m2": -0.41, "asymmetry": 0.0, "isotope": "43Ca", "quadrupole_coupling_size_MHz": 0.402, "highest_NQR_line_MHz": 0.086}, "La": {"Vzz_1e21_V_per_m2": -2.58, "asymmetry": 0.0, "Vzz_axis": "along c", "isotope": "139La", "quadrupole_coupling_size_MHz": 12.8, "highest_NQR_line_MHz": 2.75}, "Y": {"Vzz_1e21_V_per_m2": 2.26, "asymmetry": 0.0}}}, "ground_state": {"method": "r²SCAN", "program": "dft", "energy_above_hull_meV_per_atom": 47, "magnetic_order": "ferromagnetic"}, "notes_on_the_results": {"notes": ["At Ca1, Ca2 and Y, a coarser mesh of k-points may change the gradient by up to a quarter, or by 0.04 × 10²¹ V/m² where it is small."]}, "run_times": {"this_property": ["r²SCAN single point with electric field gradients, 2 runs (4 atoms, spin-polarised): 73 s (2,420 k-points) and 2.8 min (6,174 k-points) on 16 vCPUs (AMD EPYC)."]}}